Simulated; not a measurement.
{"formula": "Sc3Ni2Si3", "space_group": "Cmcm", "property": "electric field gradients and quadrupole couplings", "method": {"name": "r²SCAN", "program": "our DFT code", "known_error": "In our tests on 74 crystals, 83 quadrupole couplings of various elements lay typically 10% from the measured ones, and within 25% four times in five, though small ones can be far off."}, "notes": ["The gradients are for atoms at rest. Vzz is the tensor's principal value of largest size. A coupling is the size of eQVzz/h, for the isotope's tabulated quadrupole moment Q (Stone, IAEA, INDC(NDS)-0833, 2021). A site's number counts its element's sites in the structure's order.", "The gradient at Ni is less sure than the known error says. In our repeats of gradients over 0.3 × 10²¹ V/m² that passed our other checks, our DFT code's and VASP's sizes differed by over a quarter at 17 of 48 sites of Ni and 12 of 44 of Ir, against 4% of all others."], "caution": "Some of these results are doubtful; see the notes after them.", "values": {"sites": {"Sc1": {"Vzz_1e21_V_per_m2": -2.5, "asymmetry": 0.3, "Vzz_axis": "along c (towards a neighbouring Si)", "isotope": "45Sc", "quadrupole_coupling_size_MHz": 13.3, "highest_NQR_line_MHz": 2.82}, "Sc2": {"Vzz_1e21_V_per_m2": 0.87, "asymmetry": 0.99, "isotope": "45Sc", "quadrupole_coupling_size_MHz": 4.63, "highest_NQR_line_MHz": 0.888}, "Ni": {"Vzz_1e21_V_per_m2": 2.22, "asymmetry": 0.8, "isotope": "61Ni", "quadrupole_coupling_size_MHz": 8.7, "highest_NQR_line_MHz": 4.79}, "Si1": {"Vzz_1e21_V_per_m2": 0.96, "asymmetry": 0.61}, "Si2": {"Vzz_1e21_V_per_m2": 3.25, "asymmetry": 0.49}}}, "structure": {"cell": {"a": 3.967, "b": 9.63, "c": 13.076}, "sites": [["Sc", "4c", 0, 0.1379, 0.25], ["Sc", "8f", 0, 0.4159, 0.111], ["Ni", "8f", 0, 0.2926, 0.5963], ["Si", "4c", 0, 0.8387, 0.25], ["Si", "8f", 0, 0.1175, 0.0389]], "relaxed_in": "r²SCAN", "starting_structure": "a measured one from the Crystallography Open Database"}, "ground_state": {"method": "r²SCAN", "program": "our DFT code", "energy_above_hull_meV_per_atom": 0, "magnetic_order": "none"}, "notes_on_the_results": {"notes": ["At Ni, Si1 and Si2, a coarser mesh of k-points may change the gradient by up to a quarter, or by 0.04 × 10²¹ V/m² where it is small.", "Where the asymmetry is near 1, Vzz's sign and axis say little."]}, "run_times": {"this_property": ["Our DFT code, r²SCAN single point with electric field gradients, 2 runs (16 atoms): 13 s (450 k-points) and 21 s (864 k-points) on 16 vCPUs (AMD EPYC)."]}}